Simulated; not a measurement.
{"formula": "C10H13NO4", "space_group": "P-1", "property": "relaxed structure and formation energy", "method": {"name": "r²SCAN+rVV10", "program": "dft", "known_error": "On molecular and organic crystals with hydrogen in our tests, none with a Hubbard U, it put 14 formation energies 0.1 eV per atom below their measured enthalpies, and made volumes 5% too small, on average. Its competing phases and elements may have used any of our builds. Put on one zero, their energies agreed within 0.13 meV per atom in nine of ten, but about one magnetic run in fifty ended in another state."}, "notes": ["The hull is built from a list of measured and predicted phases of these elements, in the same method. Most of those were relaxed by a learned potential and then loosely by DFT, which in a few left the potential's cell as it was.", "The formation energy leaves out zero-point energy, which matters with so much hydrogen, and in our tests those of compounds rich in N–H bonds lay 0.06 to 0.19 eV per atom below their measured enthalpies.", "The cohesive energy is relative to free atoms, and not to free molecules.", "An organic compound can lie far above the hull and still keep, since its bonds change only over high barriers.", "The groups are judged by their atoms' distances, and leave out bonds to metals.", "A label such as C1 counts that element's sites, in the structure's order.", "The formation energy is relative to graphite, H₂ molecules, O₂ molecules and N₂ molecules.", "Our list of phases has no other structure of this formula, so none was compared.", "In a crystal of molecules, the gap in r²SCAN+rVV10 was typically 35 to 45% narrower than by G₀W₀ in our tests."], "structure": {"cell": {"a": 5.323, "b": 8.801, "c": 10.173, "alpha": 92.8, "beta": 91.6, "gamma": 101.45}, "sites": [["C", "2i", 0.0164, 0.2424, 0.0508], ["C", "2i", 0.0412, 0.1013, 0.2532], ["C", "2i", 0.0434, 0.6724, 0.1598], ["C", "2i", 0.1426, 0.3487, 0.4738], ["C", "2i", 0.1408, 0.229, 0.1728], ["C", "2i", 0.2299, 0.8578, 0.0023], ["C", "2i", 0.2927, 0.7834, 0.1296], ["C", "2i", 0.3163, 0.2418, 0.4271], ["C", "2i", 0.3815, 0.331, 0.21], ["C", "2i", 0.4813, 0.2016, 0.5372], ["H", "2i", 0.0194, 0.2912, 0.5477], ["H", "2i", 0.0214, 0.3756, 0.3935], ["H", "2i", 0.0657, 0.2781, 0.7657], ["H", "2i", 0.0708, 0.5591, 0.1894], ["H", "2i", 0.2004, 0.9763, 0.0193], ["H", "2i", 0.258, 0.4556, 0.5191], ["H", "2i", 0.2747, 0.4198, 0.9794], ["H", "2i", 0.3567, 0.8703, 0.2096], ["H", "2i", 0.3776, 0.8648, 0.9296], ["H", "2i", 0.3587, 0.1352, 0.6073], ["H", "2i", 0.4453, 0.7191, 0.1142], ["H", "2i", 0.3847, 0.8668, 0.5011], ["H", "2i", 0.4125, 0.692, 0.4119], ["O", "2i", 0.1336, 0.0078, 0.7771], ["O", "2i", 0.1684, 0.0986, 0.3713], ["O", "2i", 0.4864, 0.3161, 0.3308], ["O", "2i", 0.5045, 0.4269, 0.1404], ["N", "2i", 0.1032, 0.3453, 0.9651]], "relaxed_in": "r²SCAN+rVV10", "before_relaxation": {"source": "a measured one from the Crystallography Open Database", "space_group": "P-1", "cell": {"a": 5.595, "b": 9.109, "c": 10.331, "alpha": 90.99, "beta": 92.8, "gamma": 104.11}, "sites": [["C", "2i", 0.0201, 0.2416, 0.0474], ["C", "2i", 0.0389, 0.1018, 0.2487], ["C", "2i", 0.0422, 0.6694, 0.1597], ["C", "2i", 0.1329, 0.3384, 0.4637], ["C", "2i", 0.1379, 0.2275, 0.1683], ["C", "2i", 0.2243, 0.8535, 0.0042], ["C", "2i", 0.2825, 0.7758, 0.1278], ["C", "2i", 0.2995, 0.2416, 0.422], ["C", "2i", 0.3688, 0.3301, 0.2074], ["C", "2i", 0.4599, 0.2048, 0.532], ["H", "2i", 0.029, 0.2877, 0.5289], ["H", "2i", 0.0323, 0.3556, 0.3904], ["H", "2i", 0.033, 0.2892, 0.7702], ["H", "2i", 0.0664, 0.5714, 0.1838], ["H", "2i", 0.2142, 0.9563, 0.0236], ["H", "2i", 0.231, 0.4336, 0.4987], ["H", "2i", 0.2441, 0.4098, 0.9753], ["H", "2i", 0.3426, 0.8498, 0.1979], ["H", "2i", 0.3499, 0.856, 0.9422], ["H", "2i", 0.3583, 0.1412, 0.5915], ["H", "2i", 0.4068, 0.7202, 0.1133], ["H", "2i", 0.4253, 0.8471, 0.5016], ["H", "2i", 0.4511, 0.7032, 0.4236], ["O", "2i", 0.1317, 0.006, 0.7799], ["O", "2i", 0.1595, 0.1004, 0.3665], ["O", "2i", 0.4654, 0.3197, 0.3291], ["O", "2i", 0.4919, 0.4252, 0.1394], ["N", "2i", 0.1078, 0.342, 0.9614]]}}, "values": {"formation_energy_eV_per_atom": -0.38, "energy_above_hull_meV_per_atom": 155, "cohesive_energy_eV_per_atom": 4.8, "band_gap_eV": 3.83, "gap_is_direct": false, "least_direct_gap_eV": 3.86, "density_g_per_cm3": 1.5, "volume_Å3_per_atom": 8.32, "magnetic_order": "none", "covalent_groups_of_non_metals_per_formula_unit": {"C10H13NO4": 1}, "dimensions_of_bonding": 0, "is_polar": false, "nearest_neighbours_Å": {"H–N": 1.01, "C–H": 1.09, "C–O": 1.22, "C–N": 1.31, "C–C": 1.41}, "neighbours": {"C1": "1 N at 1.31 Å and 2 C at 1.41 and 1.50 Å", "C2": "2 O at 1.22 and 1.37 Å and 1 C at 1.45 Å", "C3": "2 H at 1.09 Å (109° apart), 1 N at 1.46 Å and 1 C at 1.53 Å (N–C–C 103°)", "C4 and C10": "3 H at 1.09 Å and 1 C at 1.50 to 1.51 Å", "C5": "3 C (1 at 1.41, 1 at 1.44 and 1 at 1.45 Å)", "C6 and C7": "2 H at 1.09 Å (105 to 108° apart) and 2 C at 1.50 to 1.54 Å (C–C–C 105°)", "C8": "2 O at 1.43 and 1.44 Å and 2 C at 1.50 and 1.51 Å", "C9": "2 O at 1.23 and 1.36 Å and 1 C at 1.44 Å", "H1, H2, H3, H4, H5, H6, H8, H9, H10, H11, H12 and H13": "1 C at 1.09 Å", "H7": "1 N at 1.01 Å, facing 1 O at 2.01 Å (N–H···O 124°)", "O1 and O4": "1 C at 1.22 to 1.23 Å", "O2 and O3": "2 C at 1.36 to 1.44 Å (117 to 118° apart)", "N": "1 H at 1.01 Å and 2 C at 1.31 and 1.46 Å (C–N–C 115°)"}, "lowest_mixture_of_other_formulas": [{"formula": "C", "share_of_atoms": 0.339}, {"formula": "H2O", "space_group": "R-3", "share_of_atoms": 0.321, "formation_energy_eV_per_atom": -1.067, "structure_is_from": "the Materials Project"}, {"formula": "NH3·H2O", "space_group": "Pbca", "share_of_atoms": 0.25, "formation_energy_eV_per_atom": -0.675}, {"formula": "CH4", "space_group": "I-43m", "share_of_atoms": 0.089, "formation_energy_eV_per_atom": -0.258, "structure_is_from": "the Materials Project"}], "energy_above_that_mixture_meV_per_atom": 155}, "measured": ["Measured at an unlisted temperature: a = 5.595 Å, b = 9.109 Å, c = 10.331 Å, α = 90.99°, β = 92.80° and γ = 104.11° (Sabino et al., Acta Crystallographica E, 2007; COD 2212862). The relaxed volume is 8.6% smaller. In the measured cell, the relaxed fractional coordinates put every atom but H within 0.14 Å of its measured place, and every H within 0.33 Å. A measured place of H is often rough, above all where it was found with X-rays, which hardly see H and put it too near the atom that it is bonded to."], "notes_on_the_results": {"notes": ["DFT reaches this structure both by itself and after a learned potential has taken the relaxation's first steps. No distortion of lower symmetry was looked for, except any that an order of spins or orbitals brings, so the crystal may be unstable against one.", "Its volume ends 9% smaller than in the measured structure from which it began. The calculation leaves out thermal and zero-point expansion.", "The strongest bonds, judged by their lengths, form separate C₁₀H₁₃O₄N groups, and the shortest contact between those is H–O at 2.07 Å. Between atoms other than H it is O–N at 2.86 Å.", "No moments survive from a start with parallel spins.", "The band gap is indirect, from the zone-boundary point k = (0.5, −0.5, 0) to a point near k = (0.39, 0.02, 0.21). The least direct gap lies at the zone-boundary point k = (0.5, −0.5, 0). Here k is in the reciprocal axes of the conventional cell."]}, "run_times": {"relaxation_and_ground_state": ["The learned potential PET-MAD, first guess at the structure, which DFT may not use (56 atoms): 58 s on 4 vCPUs (AMD EPYC).", "r²SCAN+rVV10 single point, 2 runs (56 atoms, 24 k-points, spin-polarised): 14 to 15 s each on 16 vCPUs (AMD EPYC).", "r²SCAN+rVV10 relaxation, 5 runs (56 atoms): from 9 s (24 k-points, 2 steps) to 29 s (24 k-points, 15 steps) on 16 vCPUs (AMD EPYC), summing to 86 s.", "r²SCAN+rVV10 single point with band energies, 2 runs (56 atoms, 24 k-points): 17 s (bands at 67 k-points) and 19 s (bands at 82 k-points) on 16 vCPUs (AMD EPYC).", "Together these used 44 vCPU-minutes."]}}